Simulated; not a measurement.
{"step": "BCl2* → BCl* + Cl*", "face": "Ir(111)", "about": "Part of a network of reactions for the thermal atomic layer deposition of Ir on itself. The slab was cut from the crystal at rev-vdW-DF2's lattice (a = 3.859 Å), and is 11.1 Å thick, with its lowest 67% of atoms held. In rev-vdW-DF2's tests of this slab with Cl, CO and an adatom, a finer k-mesh than the energies' moved an energy of adsorption by up to 0.02 eV (1.0%), a wider cell (where the site was the same) by 0.05 eV (2.3%), and more held layers by 0.06 eV (2.9%), where the percentages are of those energies' mean size.", "method": "Plane-wave PAW DFT in our DFT code. rev-vdW-DF2 made the structures and vibrations, from starts that learned potentials proposed, and r²SCAN+rVV10, optB88-vdW and RPBE are single points on those structures. optB88-vdW is close kin to rev-vdW-DF2, so their agreement shows little, and RPBE has no dispersion, so it binds large fragments too weakly. A star marks what is adsorbed. Each fragment is alone in its cell on a clean face, where a film that grows is crowded and rough. Energies are electronic, with no zero-point energy unless they say so. The slab is Ir96, with its lowest 64 atoms held, in a cell of 1.03 nm² by 27.5 Å, with a dipole correction. Its k-mesh is 2×2 shifted for structures and 3×3 shifted for energies, which are extrapolated from a Gaussian smearing of 0.2 eV. Each energy had a search for lower electronic states. rev-vdW-DF2's also tested for a magnet, and the other methods have spin only where it found one. Wavenumbers are with the slab held still, so by the reduced mass the stretch of a bond to one of its atoms is too low, by up to about half where that atom is much the lighter. Reactants and products are each at their lowest found, and apart, from runs that aren't among those timed here. Atoms count as bonded within 1.22 times the sum of their covalent radii plus 0.1 Å, and hollows of different stacking aren't told apart.", "search": "The learned potential PET-MAD began 18 scans and 40 guesses with the bonds half made, and refined the lowest, which it also tried at 24 other places. Another learned potential climbed from 32 copies of the lowest tops. DFT tried 2 of the lowest paths, and a lower one may exist. Moves between sites and conformers are taken to be faster than the step. One calculator jumped between all these structures, which is the likely cause of any warning on its trajectory's energy.", "known_errors": ["Against 15 barriers of small molecules on Ru, Rh, Ir and NiAl, derived from measurements (three are those of functionals that match molecular beams, one of them RPBE), the mean absolute error was 0.41 eV (46% of the mean size) in rev-vdW-DF2, 0.50 (55%) in r²SCAN+rVV10, 0.35 (39%) in optB88-vdW and 0.16 (18%) in RPBE. On average rev-vdW-DF2 put the 7 from the gas 0.56 eV (77%) too low, the 5 splittings on the surface 0.29 eV (31%) too low and the 3 recombinations 0.28 eV (22%) too high. In rev-vdW-DF2, 29 differences between them of over 0.2 eV (0.87 on average) were 58% off, and 86% had the right sign. So rev-vdW-DF2 missed our pass mark (0.2 eV and 25%, with differences under 50% off and 85% right in sign). RPBE met it. Trends between faces are barely tested. No measured case had a halogen, a precursor or a large ligand, or was on Mo or a silicide.", "A random 162 steps were searched again on PET-MAD alone, about three times as hard and from another seed. In rev-vdW-DF2 its top was over 0.1 eV lower (about 14% of a typical barrier) in 24, and that much higher in 11. Only 10 of the lower ones were converged saddles that lead to the products, and those were at most 0.5 eV lower.", "As a test of the program alone, VASP made r²SCAN+rVV10 single points on the same structures for 1099 steps of smaller fragments without spin. Its barriers differed from our DFT code's by a mean 0.004 eV (0.6% of their mean size), and by at most 0.03."], "outcome": "The top is a saddle that was converged on DFT's forces, with a negative curvature along its mode. DFT relaxations from its two sides gave the structures before and after it. Those could stop at 0.05 eV/Å, so either may be a shelf and no true minimum.", "top_above_the_reactants_eV": {"rev-vdW-DF2": 0.11, "r²SCAN+rVV10": 0.11, "optB88-vdW": 0.09, "RPBE": 0.08, "range": "0.03 eV, of values near zero (0.02 eV without RPBE)"}, "reaction_energy_eV": {"rev-vdW-DF2": -0.73, "r²SCAN+rVV10": -0.86, "optB88-vdW": -0.67, "RPBE": -0.69, "range": "0.19 eV, 26% of their mean size (0.19 eV without RPBE)", "signs": "agree"}, "rates": {"about": "By transition-state theory, at kT/h over the highest in free energy of the top and the two sides, with no tunnelling, diffusion or count of equivalent paths. Where two fragments meet, a constant is per site, and is to be multiplied by both coverages. The adsorbate's atoms vibrate harmonically on a rigid slab, with imaginary modes and those under 50 cm⁻¹ raised to that, which understates the entropy of what is loosely bound.", "°C": [200, 300, 400], "forward": {"rev-vdW-DF2_zero_point_change_to_the_top_eV": -0.02, "rev-vdW-DF2_prefactor_over_the_top_at_300_°C_per_s": "7.6e+12", "log10_rate_constant_per_s": {"rev-vdW-DF2": [11.9, 12.1, 12.2], "r²SCAN+rVV10": [11.9, 12.1, 12.2], "optB88-vdW": [12.0, 12.2, 12.3], "RPBE": [12.2, 12.3, 12.4], "range": [0.3, 0.2, 0.2], "range_without_RPBE": [0.1, 0.1, 0.1]}}, "backward": {"rev-vdW-DF2_zero_point_change_to_the_top_eV": -0.02, "rev-vdW-DF2_prefactor_over_the_top_at_300_°C_per_s": "8.1e+12", "log10_rate_constant_per_s": {"rev-vdW-DF2": [4.1, 5.6, 6.7], "r²SCAN+rVV10": [2.7, 4.5, 5.8], "optB88-vdW": [4.9, 6.4, 7.4], "RPBE": [4.9, 6.3, 7.3], "range": [2.2, 1.9, 1.6], "range_without_RPBE": [2.2, 1.9, 1.6]}}}, "in_rev-vdW-DF2": {"apart": {"BCl2*": "B to 2 Ir; Cl to 1 Ir", "BCl*": "B to 3 Ir", "Cl*": "Cl to 3 Ir"}, "along_the_path": {"before": {"eV_against_the_top_on_the_structures_mesh": -0.12, "parting_B2–Cl3_Å": 1.93, "bonded": "B to 2 Ir; Cl to 1 Ir"}, "top": {"eV_against_the_top_on_the_structures_mesh": 0.0, "parting_B2–Cl3_Å": 2.37, "bonded": "B to 2 Ir; Cl to 1 Ir"}, "after": {"eV_against_the_top_on_the_structures_mesh": -0.76, "parting_B2–Cl3_Å": 4.76, "bonded": "B to 3 Ir; Cl to 3 Ir"}}, "at_the_top": {"bonds_to_the_slab_Å": {"B2–Ir(s)": [2.1, 2.1], "Cl3–Ir(s)": [2.37]}, "own_bonds_Å": {"Cl1–B2": 1.75}, "bader_charge_e": -0.07, "bader_charges_e": {"Cl1": -0.66, "B2": 0.97, "Cl3": -0.38}, "work_function_eV": {"clean": 5.75, "with_it": 5.85}, "d_band_centre_of_the_bonded_atoms_when_clean_eV": -2.13, "largest_move_of_a_slab_atom_Å": 0.09, "wavenumbers_cm-1": "241i 60 72 84 152 265 299 363 869", "structure_Å": "Cl1 0.00 0.00 3.17; B2 0.76 -0.44 1.65; Cl3 2.71 -1.56 2.41; Ir(s) 0.18 -1.71 0.08; Ir(s) 1.56 0.70 0.08; Ir(s) 2.98 -1.72 0.06"}}, "run_times": ["a search for a fragment's poses with the learned potential PET-MAD (99 atoms): 449 s on 16 vCPUs (AMD EPYC).", "a search for a step's saddles with the learned potential PET-MAD (99 atoms): 967 s on 16 vCPUs (AMD EPYC).", "rev-vdW-DF2 search for a saddle and its ends in our DFT code, with the learned potential PET-MAD choosing the steps (99 atoms): 835 s on 16 vCPUs (AMD EPYC).", "rev-vdW-DF2 relaxation of a slab in our DFT code (96 atoms): 58 s on 16 vCPUs (AMD EPYC).", "rev-vdW-DF2 single point on a slab in our DFT code, with a search for lower electronic states, 3 runs (96 to 99 atoms): 30 to 685 s each on 16 vCPUs (AMD EPYC, Intel Xeon).", "r²SCAN+rVV10 single point on a slab in our DFT code, with a search for lower electronic states, 2 runs (96 to 99 atoms): 206 to 212 s each on 16 vCPUs (AMD EPYC).", "optB88-vdW single point on a slab in our DFT code, with a search for lower electronic states, 2 runs (96 to 99 atoms): 52 to 58 s each on 16 vCPUs (AMD EPYC).", "RPBE single point on a slab in our DFT code, with a search for lower electronic states, 2 runs (96 to 99 atoms): 39 to 54 s each on 16 vCPUs (AMD EPYC).", "searches for saddles and their ends with a learned potential, and not DFT (99 atoms): 18 s on one shared H100.", "rev-vdW-DF2 force constants of an adsorbate by finite differences in our DFT code (99 atoms): 385 s on 16 vCPUs (AMD EPYC)."]}